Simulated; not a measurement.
{"formula": "Gd2ReO5", "space_group": "P4/n", "property": "electronic permittivity and Born charges", "method": {"name": "HSE06 perturbation theory, with the ions held, on the structure from r²SCAN, in its magnetic order and averaged over that order's domains", "program": "dft", "known_error": "In our tests of HSE06 on 15 magnetic insulators, beside four in which it gave no value or didn't finish, the electronic permittivity was typically 6% from the measured one, and no crystal's mean error was much over 10%, except in two compounds of Eu, whose values were 20 and 51% too high."}, "notes": ["The indices and the reflectance, at normal incidence, hold well below the gap and above the vibrations, and the polarisability is by Clausius and Mossotti's relation. A single permittivity is a mean over directions, and the single index and the reflectance follow from the mean electronic permittivity. The principal indices are listed lowest first, and the birefringence is their spread.", "Tensors have x along a and y in the plane of a and b, and a Born tensor is that of the atom at its site's listed position, with a row for each direction of the field. An element's sites are numbered in the structure's order.", "The structure's stability wasn't tested in HSE06.", "The values leave out spin–orbit coupling.", "The remaining notes are on the crystal's structure and ground state.", "The gap in r²SCAN is typically 20 to 30% too narrow, by our tests.", "With spin–orbit coupling a gap in r²SCAN is usually too narrow, so it needn't be nearer the real one than the gap without.", "r²SCAN can choose the wrong magnetic order, or give one to a crystal that really has none."], "caution": "Some of these results are doubtful; see the notes after them.", "values": {"electronic_permittivity": 4.79, "refractive_index": 2.19, "principal_refractive_indices": [2.178, 2.178, 2.208], "birefringence": 0.029, "reflectance_below_the_gap": 0.139, "electronic_polarisability_Å3_per_formula_unit": 14.0, "electronic_permittivity_tensor": [[4.75, 0, 0], [0, 4.75, 0], [0, 0, 4.87]], "born_charges_e": [{"site": "Gd", "mean": 4.09, "tensor": [[4.21, -0.27, 0.14], [-0.3, 4.07, -0.11], [-0.21, 0, 3.99]]}, {"site": "Re1", "mean": 3.91, "tensor": [[5.6, 0.13, 0], [-0.13, 5.6, 0], [0, 0, 0.54]]}, {"site": "Re2", "mean": 3.74, "tensor": [[5.32, -0.09, 0], [0.09, 5.32, 0], [0, 0, 0.57]]}, {"site": "O1", "mean": -2.78, "tensor": [[-2.66, -0.17, 0], [0.17, -2.66, 0], [0, 0, -3.01]]}, {"site": "O2", "mean": -2.6, "tensor": [[-2.62, 0.07, 0], [-0.07, -2.62, 0], [0, 0, -2.57]]}, {"site": "O3", "mean": -2.29, "tensor": [[-3.15, -0.53, 0.26], [-0.53, -2.4, 0.17], [0.83, 0.54, -1.32]]}, {"site": "O4", "mean": -2.37, "tensor": [[-3.24, 0.63, -0.78], [0.64, -2.32, 0.27], [-1.17, 0.49, -1.55]]}]}, "structure": {"origin_choice": 2, "cell": {"a": 8.577, "c": 5.712}, "sites": [["Gd", "8g", 0.0998, 0.6085, 0.2495], ["Re", "2c", 0.25, 0.25, 0.1511], ["Re", "2c", 0.25, 0.25, 0.5413], ["O", "2a", 0.25, 0.75, 0], ["O", "2b", 0.25, 0.75, 0.5], ["O", "8g", 0.0497, 0.1592, 0.6027], ["O", "8g", 0.0497, 0.3428, 0.0984]], "relaxed_in": "r²SCAN", "starting_structure": "a measured one from the Crystallography Open Database"}, "ground_state": {"method": "r²SCAN", "program": "dft", "energy_above_hull_meV_per_atom": 0, "magnetic_order": "antiferromagnetic"}, "notes_on_the_results": {"notes": ["Where the gap without exact exchange is narrow or closed, as it is here, HSE06's electronic permittivity can be far off.", "The remaining notes are on the crystal's structure and ground state.", "The ground state's band edges weren't searched for again with spin–orbit coupling, so its gap with that may be too wide."]}, "run_times": {"this_property": ["HSE06 single point (32 atoms, 24 k-points, spin-polarised): 7.1 min on 16 vCPUs (Intel Xeon).", "HSE06 DFPT permittivity and Born charges with their ground state (32 atoms, 24 k-points, further k-points of its own for the field's response, spin-polarised): 21 min on 32 vCPUs (AMD EPYC).", "Together these used 13 vCPU-hours."]}}